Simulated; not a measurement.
{"formula": "KEuBr3", "space_group": "Cmcm", "property": "Mössbauer parameters", "of": {"nucleus": "151Eu"}, "method": {"name": "r²SCAN+rVV10", "program": "dft", "known_error": "In our tests its isomer shifts missed 26 measured ones by 1.3 mm/s on average, of a range of 14."}, "notes": ["The parameters are for atoms at rest. Velocities are for the γ ray of 21.54 keV. The coupling is eQVzz, for the ground level's tabulated quadrupole moment Q of +903 mb (Stone, IAEA, INDC(NDS)-0833, 2021).", "The isomer shift is against EuF₃, from the density at the nucleus by a straight line that is fitted to the measured shifts of 26 sites. It spreads the shifts of Eu(II) about half as widely again as they are measured. For Eu(III) it has held only in oxides and a fluoride. Beside Cl and Br, r²SCAN left that ion partly divalent, and its shift 4 mm/s too low. We haven't compared this nucleus's calculated couplings with measured ones.", "Spin–orbit coupling is left out, which can move the gradients at and beside Eu. In our tests it moved some heavy elements' by next to nothing, and Bi's in Bi₂Se₃ by over half.", "The gradients are those of the magnetic state, whose order, uneven filling of the orbitals or slight distortion can give a site a gradient or an asymmetry that the structure's symmetry forbids.", "The remaining notes are on the crystal's structure and ground state.", "r²SCAN can make the volume of a compound of divalent Eu 5% too small.", "r²SCAN puts europium's filled 4f states too high, so the real gap may be much wider than r²SCAN's.", "r²SCAN+rVV10 can choose the wrong magnetic order, or give one to a crystal that really has none."], "caution": "The crystal's structure or ground state is in some doubt; see the notes after the results.", "values": {"sites": {"Eu": {"isomer_shift_mm_per_s": -13.6, "quadrupole_coupling_mm_per_s": 3.74, "Vzz_1e21_V_per_m2": 2.97, "asymmetry": 0.66, "Vzz_axis": "at 78° to its shortest bond (to Br)"}}}, "structure": {"cell": {"a": 4.357, "b": 14.102, "c": 10.982}, "sites": [["K", "4c", 0, 0.2504, 0.25], ["Eu", "4a", 0, 0, 0], ["Br", "4c", 0, 0.9198, 0.25], ["Br", "8f", 0, 0.36, 0.562]], "relaxed_in": "r²SCAN+rVV10", "starting_structure": "a calculated one, made by putting other elements into a structure from the Materials Project or the Crystallography Open Database and relaxing it with the learned potential PET-OMat"}, "ground_state": {"method": "r²SCAN+rVV10", "program": "dft", "energy_above_hull_meV_per_atom": 25, "magnetic_order": "ferromagnetic", "kind_of_order_is_decided_in_this_method": false}, "notes_on_the_results": {"notes": ["No hyperfine field is given, since in our tests at Eu and Gd its contact part was 3 to 8 times the whole measured field.", "The remaining notes are on the crystal's structure and ground state.", "Learned potentials relaxed some other structures of this formula and put them higher, and DFT didn't calculate them, so one may still be lower.", "The magnetic order is undecided, since the lowest states are too close to rank with confidence.", "The gap depends on the order: in r²SCAN+rVV10 and on the same k-points, another state, with opposed spins and no net moment, has a gap that is 0.11 eV wider."]}, "run_times": {"this_property": ["r²SCAN+rVV10 single point with electric field gradients (10 atoms, 160 k-points, spin-polarised): 61 s on 16 vCPUs (Intel Xeon)."]}}